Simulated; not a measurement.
{"formula": "Rb2(OH)Br", "space_group": "P2_1/m", "property": "orbital make-up of the electronic states", "method": {"name": "r²SCAN+rVV10, with Löwdin's projections of the states", "program": "our DFT code", "known_error": "In our tests on 61 crystals, our DFT code and VASP agreed within 0.05 eV on a centre and 1 point on a share nine times in ten, but another choice of orbitals often changes a share by 10 to 60% of itself, and typically moves a centre by 0.1 eV, or by 0.3 for an early metal's d and 0.7 for a metal's p."}, "notes": ["Our DFT code projects the states on free atoms' orbitals, made orthogonal by Löwdin's method, and our own script averages over energy, so counts and shares are approximate.", "A shell's centre is the mean energy of the middle 80% of its filled states, over all its element's atoms, and its marks are the means around their 10% and 90% points. Its count includes its share of the bonds, so a formally empty shell has one too.", "What a shell has below the lowest energy that is counted, as in the 2s bands of N, O and F, is left out, so its count can be short.", "Energies are from the valence-band top, and states are counted down to −12 eV, or −17 for Rb 4p. A shell may have gaps between its marks, so its centre is a mean and needn't be a level. Weight in a distant band can pull a mark far out, and the centre too.", "The shares of the highest filled and the lowest empty state are means over any states that are degenerate with them. Those within 0.3 eV can differ, since a flatter band nearby can outweigh that state.", "These states are calculated without spin–orbit coupling, which would split Br 4p and Rb 4p.", "The remaining notes are on the crystal's structure and ground state.", "The gap in r²SCAN+rVV10 is typically 20 to 30% too narrow, by our tests."], "caution": "Some of these results are doubtful; see the notes after them.", "values": {"filled_shells": {"Rb 4p": {"electrons_per_atom": 6.0, "centre_eV": -9.22, "lower_mark_eV": -9.5, "upper_mark_eV": -9.0}, "O 2p": {"electrons_per_atom": 5.2, "centre_eV": -0.94, "lower_mark_eV": -3.8, "upper_mark_eV": 0.0}, "H 1s": {"electrons_per_atom": 0.3, "centre_eV": -3.78, "lower_mark_eV": -3.9, "upper_mark_eV": -3.7}, "Br 4p": {"electrons_per_atom": 5.8, "centre_eV": -1.27, "lower_mark_eV": -1.5, "upper_mark_eV": -1.0}}, "shares_within_0.3_eV_of_the_valence_band_top_percent": {"O 2p": 91, "Br 4p": 3, "the rest": 5}, "shares_within_0.3_eV_of_the_conduction_band_bottom_percent": {"H 1s": 2, "O 2p": 1, "Br 4p": 1, "the rest": 96}, "shares_of_the_highest_filled_state_percent": {"O 2p": 86, "Br 4p": 10, "the rest": 4}, "shares_of_the_lowest_empty_state_percent": {"H 1s": 2, "O 2p": 1, "the rest": 98}}, "structure": {"cell": {"a": 6.848, "b": 4.43, "c": 8.845, "beta": 108.38}, "sites": [["Rb", "2e", 0.207, 0.25, 0.3831], ["Rb", "2e", 0.2175, 0.25, 0.9643], ["O", "2e", 0.808, 0.25, 0.8291], ["H", "2e", 0.6595, 0.25, 0.7886], ["Br", "2e", 0.6764, 0.25, 0.3016]], "relaxed_in": "r²SCAN+rVV10", "starting_structure": "a calculated one from the Materials Project"}, "ground_state": {"method": "r²SCAN+rVV10", "program": "our DFT code", "energy_above_hull_meV_per_atom": 9, "magnetic_order": "none"}, "notes_on_the_results": {"notes": ["The highest energy at which Rb 4p holds most of the states is −8.91 eV, and the next band begins 5.05 eV above that.", "The rest of the states lies in shells that aren't named, such as most elements' outer s, or in no orbital, as between the atoms. At the conduction-band bottom it is so large that the named shells are a poor description. Most metals' empty p shells aren't projected on, so their neighbours' counts and shares take in part of that weight."]}, "run_times": {"this_property": ["Our DFT code, r²SCAN+rVV10 single point with density of states (10 atoms, 72 k-points, 819-point k-mesh for the density of states): 25 s on 16 vCPUs (AMD EPYC)."]}}